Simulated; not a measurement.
{"formula": "La9YIn2", "space_group": "P4/mmm", "property": "magnetic moments under pressure", "method": {"name": "r²SCAN, from cells of slightly less and more volume with the shape and atoms relaxed, at 0 K", "program": "dft", "known_error": "In our tests of r²SCAN on three strongly magnetic metals, the net moment's fall with pressure was within 12% of the measured one in two of them, but three times too small in YFe₂, and in 29 crystals whose d ln m/d ln V was 1 or more, another meta-GGA found no magnetic order in half, and typically differed by a factor of two in the rest."}, "notes": ["The remaining notes are on the crystal's structure and ground state.", "r²SCAN can give a metal moments that are too large, or that the real one lacks, and can choose the wrong order."], "values": {"log_moment_slope_with_log_volume": 4.0, "hydrostatic_bulk_modulus_GPa": 31.7}, "structure": {"cell": {"a": 5.143, "c": 15.547}, "sites": [["La", "1a", 0, 0, 0], ["La", "2e", 0, 0.5, 0.5], ["La", "2g", 0, 0, 0.3372], ["La", "4i", 0, 0.5, 0.1748], ["Y", "1c", 0.5, 0.5, 0], ["In", "2h", 0.5, 0.5, 0.3392]], "relaxed_in": "r²SCAN", "starting_structure": "a calculated one from the Alexandria database"}, "ground_state": {"method": "r²SCAN", "program": "dft", "energy_above_hull_meV_per_atom": 21, "magnetic_order": "antiferromagnetic"}, "notes_on_the_results": {"notes": ["With 2% less and more volume (steps of 0.02 in ln V), and the shape and atoms relaxed, in the same magnetic order, the pressure changes by +0.65 and −0.62 GPa, which is a bulk modulus of 31.7 GPa. Each 1% of volume changes a by 0.36% and c by 0.28%.", "The integral of the spin density's size, which is 0.34 μB per atom, changes by −8.53% when squeezed and by +7.47% when stretched, so d ln m/d ln V is 4.00."]}, "run_times": {"this_property": ["r²SCAN relaxation in a fixed cell, 5 runs (24 atoms, 147 k-points, spin-polarised): from 2.5 min (1 step) to 5.7 min (2 steps) on 16 vCPUs (Intel Xeon), summing to 24 min."]}}